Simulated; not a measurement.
{"formula": "RbBeScSe3", "space_group": "Cmcm", "property": "spin–orbit splittings at the band edges", "method": {"name": "r²SCAN with spin–orbit coupling", "program": "dft", "known_error": "In our tests on 11 semiconductors with no atom heavier than tellurium, r²SCAN's split-off energies were typically 5% under the measured ones (in Carrier and Wei, arXiv:cond-mat/0403409), while its gaps are usually too narrow, and its spin splittings have had only one test against measurement (Sakano et al., arXiv:1205.3005)."}, "notes": ["The bands, and so the gap, were made self-consistent with spin–orbit coupling, with no atom moved.", "The crystal has an inversion, which with time reversal keeps every level twofold, so no band's spins are split.", "Coordinates of k are in the reciprocal axes of the conventional cell.", "The remaining notes are on the crystal's structure and ground state.", "The gap in r²SCAN+rVV10 is typically 20 to 30% too narrow, by our tests."], "values": {"r²SCAN_gap_without_the_coupling_eV": 1.92, "r²SCAN_gap_with_the_coupling_eV": 1.86, "valence_top_at": "Γ", "conduction_bottom_at": "zone-boundary point k = (0, 1, 0)", "valence_spin_splitting_meV": 0, "valence_spin_splitting_coefficient_α_eV_Å": 0, "conduction_spin_splitting_meV": 0, "conduction_spin_splitting_coefficient_α_eV_Å": 0}, "structure": {"cell": {"a": 3.849, "b": 15.034, "c": 10.27}, "sites": [["Rb", "4c", 0, 0.26, 0.25], ["Be", "4c", 0, 0.5389, 0.25], ["Sc", "4a", 0, 0, 0], ["Se", "4c", 0, 0.9475, 0.25], ["Se", "8f", 0, 0.3829, 0.5662]], "relaxed_in": "r²SCAN+rVV10", "starting_structure": "a calculated one from the Open Quantum Materials Database"}, "ground_state": {"method": "r²SCAN+rVV10", "program": "dft", "energy_above_hull_meV_per_atom": 0, "magnetic_order": "none"}, "notes_on_the_results": {"notes": ["Without the coupling, neither edge is a threefold level that lies clear of the other bands, so no split-off energy is given."]}, "run_times": {"this_property": ["r²SCAN single point, 2 runs (12 atoms): 8 s (48 k-points) and 14 s (144 k-points) on 4 vCPUs (AMD EPYC).", "r²SCAN single point with band energies (12 atoms, 48 k-points, bands at 66 k-points): 9 s on 16 vCPUs (AMD EPYC).", "r²SCAN single point with band energies, 2 runs (12 atoms, 48 k-points): 7 s (bands at 7 k-points) and 11 s (bands at 17 k-points) on 4 vCPUs (AMD EPYC).", "r²SCAN+SOC single point with band energies (12 atoms, 48 k-points, with a search for the band edges over many further k-points): 9 s on 16 vCPUs (AMD EPYC).", "Together these used 7.5 vCPU-minutes."]}}